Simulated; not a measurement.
{"material": "amorphous Ca₆₄Ti₂₆La₁₀", "nominal_atomic_percent": {"Ca": 64.0, "La": 10.0, "Ti": 26.0}, "how_its_cells_were_made": "The learned potential PET-MAD-S 1.6 cooled 6 melts of about 100 atoms (starting temperature 1600 to 1800 K) at 17 to 20 K/ps, with its pressure corrected to DFT's, to 45% of their starting temperature, and then to 300 K in a few ps. VASP, in r²SCAN at one k-point, without spin, then relaxed each glass's atoms and volume at 0 K. So fast a quench leaves more disorder than a real glass has, and the composition may really crystallise or unmix.", "caution": "Some of these results are doubtful; see the notes after them.", "cell": "Number 4 of 6. One cell's values scatter about the glass's.", "atoms_in_the_cell": {"Ca": 64, "La": 10, "Ti": 26}, "structure": {"method": "A learned potential's quench, relaxed in r²SCAN by VASP.", "cubic_cell_side_angstrom": 15.287, "positions_angstrom": {"Ca": [[10.33, 9.05, 8.36], [7.41, 13.43, 14.08], [12.72, 3.87, 0.72], [13.65, 0.53, 14.46], [9.21, 7.08, 11.19], [15.27, 14.63, 8.43], [3.98, 4.32, 12.25], [13.36, 11.32, 8.01], [3.33, 2.28, 3.3], [4.51, 11.5, 13.47], [8.48, 14.46, 5.28], [5.26, 1.04, 12.91], [9.73, 12.56, 8.43], [9.89, 7.04, 5.44], [9.82, 2.99, 6.2], [12.46, 13.99, 10.87], [6.92, 2.13, 3.92], [8.45, 10.78, 5.24], [12.98, 13.47, 2.04], [0.45, 11.84, 10.98], [13.06, 7.57, 2.95], [12.02, 10.83, 4.55], [6.46, 7.13, 0.91], [5.97, 10.59, 1.99], [0.54, 8.77, 8.71], [3.38, 14.18, 9.88], [6.8, 13.89, 10.59], [1.82, 2.17, 15.21], [11.25, 1.33, 3.22], [9.05, 4.87, 2.48], [10.84, 6.85, 14.57], [12.69, 4.51, 4.78], [12.4, 1.99, 9.12], [3.04, 2.65, 8.85], [11.93, 10.32, 0.55], [1.79, 13.4, 1.9], [0.35, 1.57, 11.36], [11.89, 10.3, 11.8], [9.43, 0.82, 12.11], [15.2, 12.96, 4.9], [5.51, 7.74, 12.71], [11.85, 3.8, 12.24], [2.85, 6.12, 0.64], [11.33, 5.37, 8.51], [12.09, 14.65, 6.2], [2.27, 11.52, 7.14], [8.52, 10.02, 14.0], [4.85, 13.15, 4.34], [15.22, 4.78, 8.68], [13.44, 7.23, 11.12], [9.17, 12.89, 2.06], [2.13, 14.24, 13.45], [8.9, 1.3, 0.46], [2.5, 0.15, 5.89], [14.87, 11.72, 14.48], [9.37, 8.82, 2.32], [5.72, 0.77, 7.26], [5.16, 14.94, 1.14], [5.51, 3.49, 0.63], [14.64, 7.81, 15.15], [0.25, 4.89, 13.03], [7.92, 4.18, 13.23], [9.01, 0.79, 8.71], [2.55, 9.77, 0.89]], "La": [[2.98, 6.84, 9.83], [5.85, 11.84, 7.55], [3.81, 10.13, 10.27], [1.8, 8.61, 12.55], [0.34, 4.44, 2.87], [14.67, 2.12, 6.11], [10.87, 13.22, 13.94], [7.46, 10.37, 10.34], [13.51, 7.78, 6.41], [14.94, 1.23, 3.25]], "Ti": [[7.91, 6.2, 8.12], [6.77, 5.15, 10.36], [5.46, 5.43, 3.73], [15.14, 10.39, 2.67], [7.25, 3.64, 7.95], [4.06, 7.93, 3.85], [1.82, 3.63, 5.8], [9.56, 12.48, 11.76], [6.86, 7.71, 4.28], [4.71, 3.89, 5.95], [2.11, 8.28, 5.93], [7.28, 5.04, 5.52], [8.93, 3.75, 10.05], [4.31, 8.85, 7.59], [15.24, 9.72, 5.16], [5.29, 9.75, 5.21], [5.09, 5.06, 8.41], [2.37, 10.26, 4.1], [2.87, 5.81, 6.83], [7.04, 8.74, 7.08], [1.1, 7.92, 3.43], [6.04, 7.61, 9.32], [2.73, 5.51, 4.08], [0.48, 6.05, 5.57], [5.32, 6.74, 6.22], [6.5, 2.52, 10.18]]}}, "density": {"method": "The volume that VASP's r²SCAN gave after the learned potential's quench.", "known_error": "Against 31 measured amorphous metals it was 3% high on average, and its root-mean-square error in a change was 9%.", "g_per_cm3": 2.42}, "resistivity": {"method": "Calculated by the Kubo–Greenwood formula, in r²SCAN without spin, by our plane-wave PAW DFT code, at 500 eV on a shifted 3×3×3 mesh. The formula's delta function is broadened to a half-width of 0.1 eV at 1/e of its height. The conductivity is averaged over the axes. The structure is VASP's relaxed one, with no thermal motion, so the temperature enters only by the Fermi function. Spin–orbit coupling, localisation beyond the cell, and a real sample's impurities, voids and surfaces are left out.", "known_error": "It narrowly missed our bar on 93 measured amorphous metals with under 40% of Mn, Fe and Co. It was about 10% low on average, and the root-mean-square error of the logarithm was 26% (32% among films), against 53% for one constant. By a split made afterwards, the 71 that are based on transition metals give 21% against 28%, with 83% of clearly different pairs in the right order, where our bar is 85%. All ten that measure over 300 µΩ cm came out at 0.4 to 0.7 of that. Only one of the 93 held nitrogen, and none was a boride or phosphide of an early transition metal.", "at_300_k_microohm_cm": 162.0, "at_other_broadenings_microohm_cm": {"0.05 eV": 164.0, "0.2 eV": 161.0, "0.4 eV": 175.0}, "notes_on_the_results": {"cautions": ["Among the checked alloys that were calculated at 100 to 200 µΩ cm, one constant did as well as this method (22%), so a small difference from another such alloy may not be real."]}}, "density_of_states": {"method": "Our sums over the same levels, in r²SCAN without spin, by our plane-wave PAW DFT code, each broadened by exp(−x²/s²) with s = 0.15 eV, and counting both spins.", "known_error": "It wasn't checked against measurements. A measured Sommerfeld coefficient is larger than the bare one, by the electrons' coupling to vibrations and spins.", "at_the_fermi_level_per_ev_and_atom": 1.2}, "notes_on_the_results": {"caution": ["Some or all of this alloy's cells have partly unmixed, into domains about as wide as a cell. So the values can depend on the cell's size, and needn't be a uniform glass's."]}, "run_times": ["r²SCAN ground state and Kubo–Greenwood sums in our DFT code (100 atoms): 894 s on 16 vCPUs (AMD EPYC)."]}